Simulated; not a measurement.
{"reaction": "Ti(OEt)4 + HF → TiF(OEt)3 + EtOH", "what": "Exchange of OEt in tetraethoxotitanium with HF, in the gas", "ligands": {"OEt": "ethoxo"}, "about": "Each species is calculated as one uncharged molecule in vacuum, in its lowest form found, whatever its form in a real solid, liquid or vapour. Molecules are chosen to fill series, and some have never been made.", "series": ["Exchange of OEt in M(OEt)4 with HF, in the gas", "Exchange of X in TiX4 with HF, in the gas", "Exchange of OEt in Ti(OEt)4 with a co-reactant, in the gas"], "method": {"program": "The DFT code, in Gaussian basis sets, with all electrons and scalar relativity (X2C).", "structures": "Shapes, conformers and spins were searched with the learned potential OrbMol-v2. The lowest few of each spin were then relaxed in PBE0-D3(BJ), which also gave the harmonic vibrations. That used x2c-TZVPPall on C and H, and the energies' basis on other atoms.", "energies": "Single points on those structures, each with a search for lower electronic states, in x2c-TZVPPall (quadruple zeta from K on) with added diffuse functions, and with no counterpoise correction. Open shells are unrestricted, and so is a singlet where that lowers it. Each species has the spin that is lowest in ωB97M-V, which is the main method. ωB97M(2) is a double hybrid.", "CCSD(T)": "On restricted Hartree–Fock orbitals, in x2c-TZVPPall, plus MP2's change on going to x2c-QZVPPall with added diffuse functions. Hf to Hg instead have cc-pwCVTZ-PP and cc-pwCVQZ-PP, with core potentials. The valence is correlated, with any shells just under it, and the rest is frozen. It isn't extrapolated to a complete basis.", "thermal_terms": "An ideal gas at 1 bar, of rigid rotors with PBE0-D3(BJ)'s unscaled harmonic vibrations. The entropy of modes under about 100 cm⁻¹ is damped by Grimme's formula. Only one conformer counts, so entropies and free energies of floppy molecules are rough. All the methods share these terms, and the spin–orbit shift.", "charges_and_bond_orders": "Intrinsic charges and spin populations come from the DFT code's own form of intrinsic atomic orbitals, and bond orders are Wiberg–Mayer indices in similar orbitals.", "spin_orbit_coupling": "Only degenerate radicals' first-order lowering is counted, from their PBE0 orbitals, or for a free atom from the DFT code's built-in PBE atom."}, "check_against_measurements": "This reaction counts as unchecked, as the check had too few cases like it. On 30 measured exchange enthalpies (nearly all the mean, per ligand, of replacing all of a centre's halides, methyls or hydrides with HF or water), ωB97M-V is off by a mean of 5 kJ/mol (11%), and passes the marks that were set beforehand.", "check_of_the_search": "Of 139 random reactions that were searched again, with 2.5 times the effort and other random starts, 0 of 263 species and 2 of 32 saddles came out over 4 kJ/mol lower. The largest fall in a barrier was 41 kJ/mol (13%). The reaction enthalpies moved by a mean of 0.1 kJ/mol (0.04%). That leaves out 1 whose repeat hadn't ended.", "products_less_reactants": {"enthalpy_at_298_K_kJ_per_mol": {"ωB97M-V": -48.5, "PBE0-D3(BJ)": -45.3, "r²SCAN-D4": -49.0, "ωB97M(2)": -44.8, "CCSD(T)": -37.5}, "agreement": "The 5 values agree on its sign. They span 11 kJ/mol, or 24% of ωB97M-V's.", "its_parts_kJ_per_mol": {"ωB97M-V electronic energy": -52.4, "spin–orbit shift": 0.0, "PBE0-D3(BJ) zero-point energy": 8.5, "heating to 298 K": -4.6}, "PBE0-D3(BJ)_entropy_at_298_K_J_per_mol_K": 15, "ωB97M-V_Gibbs_energy_at_1_bar_kJ_per_mol": {"298 K": -53, "500 K": -59, "700 K": -65}, "D3(BJ)_dispersion's_part_of_PBE0's_value_kJ_per_mol": 7.7}, "barrier": {"path": "One step, in the reactant's spin, in which one molecule of the co-reactant binds to the centre, and passes a hydrogen to the leaving ligand's donor atom. No other mechanism was searched, and one may be faster. Any complex of the two reactants isn't calculated here. Where a Lewis acid meets a base such as NH3 or H2O, the barrier from their complex can be higher by 100 kJ/mol or more.", "search": "It's the lowest found in 48 tries with the learned potential OrbMol-v2, refined in PBE0-D3(BJ). Only the potential's own saddle, which lies close by, was followed downhill to both sides.", "check_against_measurements": "This kind of step is unchecked, as the check had no such case. A check on 9 measured activation energies (of β-hydride elimination from alkyls of B, Al and Ga, and of the decay of SiH4, Si2H6 and GeH4) missed its marks, as only 5 gave a saddle in PBE0. With ωB97M-V added for such saddles, 9 of the same cases give one, and ωB97M-V is off by a mean of 10 kJ/mol (6.3%), and most on Si2H6, whose saddle lies under its products. Its changes between like molecules are 83% off, and too few are clear for a verdict.", "notes": ["The saddle lies below the separate reactants, which first bind to each other."], "from_the_separate_reactants_to_the_saddle_without_tunnelling": {"enthalpy_at_298_K_kJ_per_mol": {"ωB97M-V": -30.7, "PBE0-D3(BJ)": -30.0, "r²SCAN-D4": -42.7, "ωB97M(2)": -30.2, "CCSD(T)": -27.4}, "agreement": "The 5 values agree on its sign. They span 15 kJ/mol, or 50% of ωB97M-V's.", "its_parts_kJ_per_mol": {"ωB97M-V electronic energy": -27.3, "spin–orbit shift": 0.0, "PBE0-D3(BJ) zero-point energy": 3.4, "heating to 298 K": -6.8}, "PBE0-D3(BJ)_entropy_at_298_K_J_per_mol_K": -163, "ωB97M-V_Gibbs_energy_at_1_bar_kJ_per_mol": {"298 K": 18, "500 K": 50, "700 K": 82}, "D3(BJ)_dispersion's_part_of_PBE0's_value_kJ_per_mol": -6.0}, "saddle_in_PBE0-D3(BJ)": {"imaginary_wavenumber_cm⁻¹": 403, "breaking": [{"bond": "F–H", "length_Å": 1.126, "order": 0.38}, {"bond": "Ti–O", "length_Å": 1.971, "order": 0.52}], "forming": [{"bond": "O–H", "length_Å": 1.209, "order": 0.41}, {"bond": "Ti–F", "length_Å": 2.257, "order": 0.19}], "moving_hydrogen's_intrinsic_charge_e": 0.41, "centre's_intrinsic_charge_e": 1.53, "atoms_Å": "Ti 0.000 0.000 0.000; C -1.255 -2.750 -2.237; C -0.034 -2.695 -1.347; O -0.184 -1.736 -0.335; H -2.148 -2.981 -1.654; H -1.132 -3.520 -3.002; H -1.410 -1.792 -2.738; H 0.131 -3.666 -0.868; H 0.859 -2.454 -1.934; C 0.097 -0.570 3.711; C -1.032 -0.631 2.706; O -0.779 0.186 1.597; H 0.242 0.451 4.067; H 1.031 -0.916 3.263; H -0.126 -1.205 4.572; H -1.183 -1.663 2.368; H -1.967 -0.293 3.167; C -0.373 2.792 -2.680; C -1.004 1.445 -2.414; O -0.911 1.111 -1.054; H 0.693 2.762 -2.452; H -0.493 3.064 -3.731; H -0.841 3.564 -2.067; H -2.065 1.457 -2.685; H -0.511 0.677 -3.020; C 1.890 3.025 0.685; C 2.259 1.692 1.295; O 1.802 0.602 0.523; H 0.806 3.125 0.598; H 2.325 3.134 -0.310; H 2.260 3.841 1.309; H 3.345 1.601 1.396; H 1.824 1.596 2.293; F 1.588 -0.009 -1.604; H 2.018 0.408 -0.650"}}, "rates": {"method": "Transition-state theory for this one path, with no tunnelling or recrossing, for a free precursor molecule in 100 Pa of the co-reactant. It's capped where the step or its reverse would outrun the collisions of hard spheres 5 Å across. Where the two bind by over about 90 kJ/mol, most of the precursor can be held as their complex, and reacts more slowly than this. It's the forward rate alone, in the high-pressure limit, so a small molecule at a reactor's pressure can be far slower, and a surface far faster. The rates aren't checked against measurements, and an error of 10 kJ/mol changes one 8-fold at 300 °C. The methods share their entropies, whose error can be tenfold too, and isn't in the spread.", "200 °C": {"log10_of_the_rate_per_s": {"ωB97M-V": 4.9, "PBE0-D3(BJ)": 4.8, "r²SCAN-D4": 6.2, "ωB97M(2)": 4.9, "CCSD(T)": 4.6}, "spread_across_methods_in_powers_of_ten": 1.7, "in_ωB97M-V": {"set_by": "the saddle", "ΔH_kJ_per_mol": -32, "log10_of_the_prefactor_of_exp(−ΔH/RT)_per_s": 1.4}}, "300 °C": {"log10_of_the_rate_per_s": {"ωB97M-V": 4.4, "PBE0-D3(BJ)": 4.4, "r²SCAN-D4": 5.5, "ωB97M(2)": 4.4, "CCSD(T)": 4.1}, "spread_across_methods_in_powers_of_ten": 1.4, "in_ωB97M-V": {"set_by": "the saddle", "ΔH_kJ_per_mol": -32, "log10_of_the_prefactor_of_exp(−ΔH/RT)_per_s": 1.5}}, "400 °C": {"log10_of_the_rate_per_s": {"ωB97M-V": 4.1, "PBE0-D3(BJ)": 4.0, "r²SCAN-D4": 5.0, "ωB97M(2)": 4.1, "CCSD(T)": 3.8}, "spread_across_methods_in_powers_of_ten": 1.2, "in_ωB97M-V": {"set_by": "the saddle", "ΔH_kJ_per_mol": -32, "log10_of_the_prefactor_of_exp(−ΔH/RT)_per_s": 1.6}}}, "species": [{"species": "Ti(OEt)4", "name": "tetraethoxotitanium", "formula": "C8H20O4Ti", "spin": "singlet", "starts_relaxed": {"by the learned potential": 48, "by DFT, until clearly higher": 2}, "in_PBE0-D3(BJ)": {"bonds_to_the_centre": [{"ligand": "OEt", "count": 4, "distances_Å": {"Ti–O": 1.797}, "bond_order": 0.96, "relaxed_force_constant_N_per_m": 332, "ligand's_intrinsic_charge_e": -0.38}], "angles_degrees": {"O–Ti–O": [108, 109, 110, 111, 112]}, "centre's_charge_e": {"intrinsic": 1.49, "Bader": 2.32}, "dipole_moment_D": 0.45, "highest_filled_level_eV": -7.48, "orbital_gap_eV": 6.9, "zero_point_energy_kJ_per_mol": 737.7, "entropy_at_298_K_J_per_mol_K": 611, "strongest_harmonic_infrared_bands_[cm⁻¹,km/mol]": [[633, 507], [1165, 606], [1177, 682], [1180, 500], [3010, 320]], "atoms_Å": "Ti 0.000 0.000 0.000; C -1.296 -3.395 -0.333; C -0.127 -2.803 -1.092; O 0.410 -1.695 -0.432; H -0.987 -3.695 0.670; H -1.684 -4.275 -0.851; H -2.104 -2.667 -0.241; H 0.666 -3.551 -1.204; H -0.444 -2.513 -2.102; C -0.270 -1.049 3.322; C -1.507 -0.655 2.542; O -1.194 -0.013 1.341; H 0.328 -0.169 3.566; H 0.350 -1.735 2.740; H -0.547 -1.545 4.255; H -2.110 -1.545 2.324; H -2.131 0.019 3.139; C 0.124 2.941 -2.128; C -0.630 1.680 -2.489; O -0.761 0.816 -1.400; H 1.130 2.700 -1.778; H 0.208 3.597 -2.997; H -0.396 3.483 -1.336; H -1.635 1.932 -2.847; H -0.119 1.157 -3.307; C 1.264 2.766 1.908; C 2.169 1.668 1.393; O 1.510 0.810 0.512; H 0.404 2.343 2.430; H 0.894 3.377 1.083; H 1.805 3.414 2.600; H 3.030 2.101 0.872; H 2.564 1.080 2.231"}}, {"species": "HF", "name": "hydrogen fluoride", "formula": "HF", "smiles": "F", "spin": "singlet"}, {"species": "TiF(OEt)3", "name": "triethoxofluorotitanium", "formula": "C6H15FO3Ti", "spin": "singlet", "starts_relaxed": {"by the learned potential": 48, "by DFT, until clearly higher": 3}, "in_PBE0-D3(BJ)": {"bonds_to_the_centre": [{"ligand": "F", "count": 1, "distances_Å": {"Ti–F": 1.784}, "bond_order": 0.78, "relaxed_force_constant_N_per_m": 388, "ligand's_intrinsic_charge_e": -0.52}, {"ligand": "OEt", "count": 3, "distances_Å": {"Ti–O": 1.775}, "bond_order": 1.01, "relaxed_force_constant_N_per_m": 387, "ligand's_intrinsic_charge_e": -0.34}], "angles_degrees": {"F–Ti–O": [110], "O–Ti–O": [109]}, "centre's_charge_e": {"intrinsic": 1.55, "Bader": 2.35}, "dipole_moment_D": 4.22, "highest_filled_level_eV": -7.84, "orbital_gap_eV": 7.05, "zero_point_energy_kJ_per_mol": 560.5, "entropy_at_298_K_J_per_mol_K": 529, "strongest_harmonic_infrared_bands_[cm⁻¹,km/mol]": [[631, 306], [728, 256], [1179, 919], [1231, 224], [3020, 213]], "atoms_Å": "Ti 0.000 0.000 0.000; F 1.700 0.192 -0.505; C -2.979 -1.568 -1.259; C -1.638 -2.266 -1.284; O -0.645 -1.526 -0.639; H -2.915 -0.594 -1.745; H -3.316 -1.421 -0.231; H -3.728 -2.167 -1.781; H -1.322 -2.446 -2.318; H -1.709 -3.244 -0.794; C -2.802 2.118 0.745; C -1.929 2.351 -0.468; O -0.968 1.350 -0.626; H -3.343 1.174 0.654; H -2.198 2.084 1.652; H -3.534 2.923 0.846; H -1.417 3.316 -0.389; H -2.542 2.383 -1.377; C -1.790 -1.425 2.774; C -0.575 -0.546 2.975; O -0.101 -0.018 1.772; H -2.610 -0.851 2.339; H -1.557 -2.256 2.107; H -2.126 -1.831 3.730; H -0.816 0.288 3.644; H 0.233 -1.116 3.447"}}, {"species": "EtOH", "name": "ethanol", "formula": "C2H6O", "smiles": "CCO", "spin": "singlet"}], "run_times": ["search over shapes, conformers and spins, with the learned potential OrbMol-v2, 4 runs (2 to 33 atoms): 10 to 413 s each on 4 vCPUs (AMD EPYC).", "PBE0-D3(BJ) relaxations and vibrations, in the DFT code, 2 runs (26 to 33 atoms): 213 to 264 s each on 16 vCPUs (AMD EPYC).", "single points in four functionals, with PBE0's charges and bond orders, in the DFT code, 3 runs (26 to 35 atoms): 85 to 149 s each on 16 vCPUs (AMD EPYC).", "PBE0-D3(BJ) relaxations and vibrations, in the DFT code, 2 runs (2 to 9 atoms): 4 to 13 s each on 4 vCPUs (AMD EPYC).", "single points in four functionals, with PBE0's charges and bond orders, in the DFT code, 2 runs (2 to 9 atoms): 9 to 28 s each on 4 vCPUs (AMD EPYC).", "CCSD(T) in a triple-zeta basis, and MP2 in a quadruple-zeta one, in the DFT code, 2 runs (26 to 33 atoms): 40 to 55 s each on one H200.", "CCSD(T) in a triple-zeta basis, and MP2 in a quadruple-zeta one, in the DFT code (2 atoms): 3 s on 4 vCPUs (AMD EPYC).", "CCSD(T) in a triple-zeta basis, and MP2 in a quadruple-zeta one, in the DFT code (9 atoms): 7 s on 8 vCPUs (AMD EPYC).", "search for the saddle point, with the learned potential OrbMol-v2 (35 atoms): 1,427 s on 4 vCPUs (AMD EPYC).", "PBE0-D3(BJ) saddle search and vibrations, in the DFT code (35 atoms): 170 s on 16 vCPUs (AMD EPYC).", "CCSD(T) in a triple-zeta basis, and MP2 in a quadruple-zeta one, in the DFT code (35 atoms): 92 s on one H100."]}